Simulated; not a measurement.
{"formula": "Sr2TeSe", "space_group": "R-3m", "property": "phonon spectrum", "method": {"name": "harmonic phonons by finite displacements in r²SCAN+rVV10", "program": "The DFT code for the forces and phonopy 4.13 for the interpolation, with our own scripts for the force constants and sums", "known_error": "In our tests of r²SCAN on insulators without moments, the highest optical frequency at Γ, without any longitudinal shift, was typically 1.3% from the measured one (91 crystals) and the entropy at 298 K 1.2% (62), with nine in ten within about 6 and 4%, but one soft polar mode was 30% too low."}, "notes": ["The force constants are from frozen waves at 8 distinct wavevectors, on a superlattice that is at least 18 Å across.", "The LO–TO splitting is from Born charges and ε∞ found by perturbation theory with r²SCAN.", "The optical frequencies at Γ are without the shift of the longitudinal modes.", "The sums over the modes are given whether or not the crystal survives to each temperature, and leave out anharmonicity and thermal expansion.", "An instability between the calculated wavevectors could be missed, as could a weak one to a uniform strain.", "The Debye temperature is that of a Debye spectrum with the same mean frequency, and can lie far from the usual one, which rests on the sound waves.", "The dispersion's lines are in the reciprocal axes of the conventional cell, and run from Γ up to the wave that doubles the primitive cell. A point with * is interpolated, which is least sure for the lowest branches, and can make a real mode imaginary. At ζ = 0 the longitudinal modes have their shift for that direction.", "Wavevectors q are in the reciprocal axes of the conventional cell.", "The values leave out spin–orbit coupling.", "The remaining notes are on the crystal's structure and ground state.", "The gap in r²SCAN+rVV10 is typically 20 to 30% too narrow, by our tests.", "With spin–orbit coupling a gap in r²SCAN+rVV10 is usually too narrow, so it needn't be nearer the real one than the gap without."], "values": {"has_imaginary_modes": false, "highest_frequency_cm-1": 187, "optical_frequencies_at_gamma_cm-1": [100, 100, 100, 100, 126, 131, 131, 134, 160], "highest_longitudinal_frequency_at_gamma_cm-1": 187, "frequencies_at_zone_boundary_cm-1": {"q = (0, 0, 3/2)": [54, 54, 61, 61, 75, 86, 120, 120, 128, 128, 174, 182], "q = (0, 1/2, 1)": [58, 58, 85, 99, 100, 103, 107, 130, 134, 135, 141, 160], "q = (1/2, 0, 1/2)": [64, 77, 83, 90, 98, 112, 121, 127, 129, 133, 146, 146]}, "dispersion_cm-1": {"(ζ, 0, 0)": {"ζ = 0": [0, 0, 0, 100, 100, 100, 101, 126, 131, 134, 160, 185], "ζ = 3/8*": [61, 75, 81, 82, 97, 112, 118, 121, 128, 138, 139, 164], "ζ = 3/4": [43, 44, 65, 96, 103, 105, 117, 131, 133, 135, 146, 152], "ζ = 9/8*": [37, 52, 67, 67, 79, 110, 115, 119, 127, 134, 163, 177], "ζ = 3/2": [58, 58, 85, 99, 100, 103, 107, 130, 134, 135, 141, 160]}, "(ζ, ζ, 0)": {"ζ = 0": [0, 0, 0, 100, 100, 100, 101, 126, 131, 134, 160, 185], "ζ = 1/6*": [47, 68, 78, 84, 94, 111, 116, 119, 135, 135, 140, 170], "ζ = 1/4": [64, 76, 76, 97, 108, 113, 116, 119, 135, 137, 138, 150], "ζ = 1/3*": [74, 78, 80, 94, 114, 115, 118, 120, 134, 137, 138, 140], "ζ = 1/2": [58, 58, 85, 99, 100, 103, 107, 130, 134, 135, 141, 160]}, "(0, 0, ζ)": {"ζ = 0": [0, 0, 0, 100, 100, 100, 100, 128, 131, 131, 160, 187], "ζ = 3/8*": [15, 15, 21, 91, 91, 108, 108, 123, 130, 130, 162, 187], "ζ = 3/4*": [30, 30, 42, 81, 81, 112, 114, 114, 130, 130, 167, 185], "ζ = 9/8*": [44, 44, 61, 70, 70, 98, 118, 118, 128, 128, 172, 183], "ζ = 3/2": [54, 54, 61, 61, 75, 86, 120, 120, 128, 128, 174, 182]}}, "density_of_states": {"bin_width_cm-1": 10, "percent_of_modes": [0, 0, 0, 1, 2, 5, 7, 8, 7, 7, 9, 11, 12, 20, 4, 3, 2, 1, 0]}, "mean_frequency_cm-1": 108, "mean_frequency_by_element_cm-1": {"Sr": 111, "Te": 95, "Se": 116}, "debye_temperature_of_the_mean_frequency_K": 208, "widest_gap_cm-1": 0, "zero_point_energy_meV_per_atom": 20.1, "vibrational_free_energy_meV_per_atom": {"50 K": 19, "100 K": 13, "200 K": -14, "298 K": -53, "600 K": -217, "1000 K": -495}, "vibrational_entropy_J_per_K_mol_atoms": {"50 K": 6.3, "100 K": 17.8, "200 K": 33.2, "298 K": 42.8, "600 K": 60.0, "1000 K": 72.7}, "isochoric_heat_capacity_J_per_K_mol_atoms": {"50 K": 12.1, "100 K": 20.3, "200 K": 23.6, "298 K": 24.3, "600 K": 24.8, "1000 K": 24.9}, "isochoric_specific_heat_at_298_K_J_per_g_K": 0.255, "mean_on_site_force_constant_N_per_m": {"Sr": 70, "Te": 75, "Se": 66}, "rms_displacement_along_one_axis_at_298_K_Å": {"Sr": 0.103, "Te": 0.1, "Se": 0.101}, "rms_displacement_along_one_axis_at_0_K_Å": {"Sr": 0.044, "Te": 0.04, "Se": 0.045}, "rms_displacement_by_axis_at_298_K_Å": {"Sr": {"c": 0.103, "perpendicular to c": 0.103}, "Te": {"c": 0.099, "perpendicular to c": 0.101}, "Se": {"c": 0.101, "perpendicular to c": 0.1}}}, "structure": {"cell": {"a": 4.557, "c": 22.413}, "sites": [["Sr", "6c", 0, 0, 0.2449], ["Te", "3a", 0, 0, 0], ["Se", "3b", 0, 0, 0.5]], "relaxed_in": "r²SCAN+rVV10", "starting_structure": "a calculated one from the Alexandria database"}, "ground_state": {"method": "r²SCAN+rVV10", "program": "dft", "energy_above_hull_meV_per_atom": 17, "magnetic_order": "none"}, "notes_on_the_results": {"notes": ["The zone's boundary is listed only where a wave doubles the cell. The softest mode there has 60% of its kinetic energy on Te and 40% on Sr, and moves the atoms mostly perpendicular to c. Te moves furthest.", "The spectrum has no gap wider than 6 cm⁻¹."]}, "run_times": {"this_property": ["r²SCAN+rVV10 single point, 7 runs (4 atoms, 256 k-points): 6 to 23 s each on 4 vCPUs (AMD EPYC), summing to 1.9 min.", "r²SCAN+rVV10 single point, 27 runs: from 8 s (8 atoms, 128 k-points) to 25 s (16 atoms, 64 k-points) on 16 vCPUs (AMD EPYC), summing to 7.7 min.", "r²SCAN DFPT permittivity and Born charges with their ground state (4 atoms, 108 k-points, further k-points of its own for the field's response): 35 s on 4 vCPUs (AMD EPYC).", "phonopy, phonon spectrum and thermal properties from given force constants (4 atoms): 2 s on 4 vCPUs (AMD EPYC).", "phonopy, phonon density of states from given force constants (4 atoms): 2 s on 4 vCPUs (AMD EPYC).", "phonopy, phonon dispersion from given force constants (4 atoms): 2 s on 4 vCPUs (AMD EPYC).", "Together these used 2.2 vCPU-hours."]}}